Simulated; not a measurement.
{"formula": "CaAl4O7", "space_group": "C2/c", "property": "band gap's change with temperature", "method": {"name": "the non-adiabatic theory of Allen, Heine and Cardona, with r²SCAN's electrons and harmonic phonons from displaced atoms in a supercell, and a learned potential's thermal expansion", "program": "VASP 6.6.1, with our DFT code for the Born charges, the electronic permittivity and the expansion's effect on the gap; UPET 0.3.1 for the learned potentials; phonopy 4.13.0 to test the phonons; and our own scripts for the force constants, the longest polar waves, Fröhlich's estimate and the expansion", "known_error": "In our tests on tetrahedral group IV, III–V and II–VI semiconductors, 12 slopes near 300 K were typically 12% off measurement, mostly too gentle, and 15 zero-point shifts 40% off (most against the values in Miglio et al., arXiv:2011.12765), mostly too large in size, but other crystals may err far more: in LiH the method missed nearly all of the gap's measured fall from 0 to 300 K."}, "notes": ["Each shift, and each change of the cell, is from the static crystal, whose atoms are at rest. A band edge's shift is positive upward in energy. The edges' wave vectors are the ground state's, and a real or warm crystal may order its valleys otherwise. Excitons, spin–orbit coupling and the phonons' anharmonicity are left out.", "The thermal expansion is by the quasi-harmonic approximation to first order, in the learned potential PET-MAD, on a structure that the potential relaxed and DFT didn't. Its strains are put on the cell that is given, and DFT gives their effect on the gap.", "Such potentials' expansions are typically 10 to 20% off measurement, and sometimes far more, and they often err on which axis expands more.", "The phonons were calculated in one supercell, of 96 atoms and with one wave vector for its electrons, and interpolated to a mesh of 10×10×14, with a correction for longer polar waves.", "A broadening of the levels by 20 meV leaves the polar phonons' part of the slope unsure by about 20%, and usually too steep.", "Fröhlich's binding, αħω, is what the field of the polar phonons alone would give a carrier at its band edge, and is only for comparison. Its mass is the square of the mean of √m over directions and over the edge's bands, a polar phonon's energy from the edge.", "The gap at 300 K is the ground state's gap plus the shift, so it has that gap's error.", "The remaining notes are on the crystal's structure and ground state.", "The gap in r²SCAN is typically 20 to 30% too narrow, by our tests."], "caution": "Some of these results are doubtful; see the notes after them.", "values": {"slope_at_300_K_meV_per_K": -1.14, "zero_point_shift_meV": -773, "shift_at_300_K_meV": -962, "change_from_0_to_300_K_meV": -189, "band_gap_at_300_K_in_r²SCAN_eV": 3.81, "by_vibrations_at_a_fixed_lattice": {"slope_at_300_K_meV_per_K": -1.1, "zero_point_shift_meV": -722, "shift_at_300_K_meV": -907}, "by_thermal_expansion": {"slope_at_300_K_meV_per_K": -0.04, "zero_point_shift_meV": -51, "shift_at_300_K_meV": -55}, "valence_edge_at_a_fixed_lattice": {"at": "Γ", "slope_at_300_K_meV_per_K": 0.72, "zero_point_shift_meV": 494, "shift_at_300_K_meV": 617}, "conduction_edge_at_a_fixed_lattice": {"at": "Γ", "slope_at_300_K_meV_per_K": -0.37, "zero_point_shift_meV": -227, "shift_at_300_K_meV": -290}, "frohlich_coupling": {"hole": 6.8, "electron": 2.5}, "frohlich_binding_meV": {"hole": 440, "electron": 162}, "frohlich_mass_m_e": {"hole": 3.4, "electron": 0.44}, "mean_electronic_permittivity": 2.7, "mean_static_permittivity": 8.5, "mean_polar_phonon_meV": 64, "mean_phonon_meV": 58, "rms_displacement_along_one_axis_pm": {"O": {"0 K": 5.6, "300 K": 8.7}, "Al": {"0 K": 4.4, "300 K": 7.1}, "Ca": {"0 K": 4.8, "300 K": 8.4}}, "volume_change_in_a_learned_potential_percent": {"0 K": 0.78, "300 K": 0.88}, "axes_change_at_300_K_in_a_learned_potential_percent": {"a": 0.47, "b": 0.39, "c": 0.12}}, "measured": ["Measured: static permittivity 8.45 (powder, microwave dielectric measurement)."], "structure": {"cell": {"a": 12.855, "b": 8.876, "c": 5.449, "beta": 106.51}, "sites": [["Ca", "4e", 0, 0.1937, 0.25], ["Al", "8f", 0.1204, 0.4405, 0.7442], ["Al", "8f", 0.1632, 0.0861, 0.8038], ["O", "4e", 0, 0.4681, 0.25], ["O", "8f", 0.1152, 0.0532, 0.0689], ["O", "8f", 0.1185, 0.2549, 0.6489], ["O", "8f", 0.1929, 0.4436, 0.0808]], "relaxed_in": "r²SCAN", "starting_structure": "a measured one from the Crystallography Open Database"}, "ground_state": {"method": "r²SCAN", "program": "our DFT code", "energy_above_hull_meV_per_atom": 3, "band_gap_eV": 4.77, "magnetic_order": "none"}, "notes_on_the_results": {"notes": ["The crystal distorts, or has imaginary modes at rest or under a slight strain, in the learned potential PET-OMAD, which relaxes the structure in place of DFT.", "A second learned potential, PET-OMat, gives its own expansion, likewise of a structure that it relaxed, which moves the gap by −46 meV at 0 K and −48 meV at 300 K, with a slope of −0.031 meV/K.", "Halving that mesh moves the shifts at 0 and 300 K by 38 and 1 meV, and the slope by 0.17 meV/K, so they are rough.", "A hole couples so strongly that it may well trap itself, which this theory leaves out.", "In VASP's runs for the vibrations, the gap between the wave vectors of the ground state's edges is 4.79 eV before any shift."]}, "run_times": {"this_property": ["Our DFT code, r²SCAN single point (24 atoms, 36 k-points): 13 s on 4 vCPUs (AMD EPYC).", "Our DFT code, r²SCAN single point, 7 runs (24 atoms, 135 k-points): 8 to 14 s each on 16 vCPUs (AMD EPYC), summing to 69 s.", "Our DFT code, r²SCAN DFPT permittivity and Born charges with their ground state (24 atoms, 36 k-points, further k-points of its own for the field's response): 15 s on 16 vCPUs (AMD EPYC).", "The learned potential PET-OMAD, relaxation, and quasi-harmonic phonons in supercells (24-atom unit cell): 3.2 min on 16 vCPUs (AMD EPYC).", "The learned potential PET-MAD, relaxation, and quasi-harmonic phonons in supercells (24-atom unit cell): 3.7 min on 16 vCPUs (AMD EPYC).", "Our DFT code, r²SCAN single point with band energies, 7 runs (24 atoms, 36 k-points, bands at 47 k-points): 6 to 9 s each on 16 vCPUs (AMD EPYC), summing to 56 s.", "The learned potential PET-OMat, relaxation, and quasi-harmonic phonons in supercells (24-atom unit cell): 2.9 min on 16 vCPUs (AMD EPYC)."]}}